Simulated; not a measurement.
{"formula": "WMoSe4", "space_group": "P-6m2", "property": "pair of antisites", "of": {"defect": "Mo and W on each other's sites", "charge": 0}, "method": {"name": "r²SCAN+rVV10 supercell, relaxed in a fixed cell", "program": "dft", "known_error": "It wasn't checked against measurement; in seven tests a larger cell changed it by up to 0.34 eV, and may change it by more where the two atoms aren't neighbours or leave their sites."}, "notes": ["Two nearby atoms of unlike elements, from among Mo and W, were exchanged in a supercell of 72 atoms that repeats every 11.4 Å, and all atoms were relaxed in the fixed cell.", "Only the neutral defect was calculated, though in a crystal with a gap a charged one may cost less.", "The values leave out spin–orbit coupling."], "caution": "Some of these results are doubtful; see the notes after them.", "structure": {"cell": {"a": 3.305, "c": 13.125}, "sites": [["W", "1a", 0, 0, 0], ["Mo", "1d", "1/3", "2/3", 0.5], ["Se", "2h", "1/3", "2/3", 0.1267], ["Se", "2i", "2/3", "1/3", 0.3737]], "relaxed_in": "r²SCAN+rVV10", "starting_structure": "a calculated one from the Open Quantum Materials Database"}, "values": {"energy_to_exchange_two_nearby_atoms_eV": -0.03}, "ground_state": {"method": "r²SCAN+rVV10", "program": "dft", "energy_above_hull_meV_per_atom": 3, "magnetic_order": "none"}, "notes_on_the_results": {"notes": ["The cheapest pair is Mo–W (6.83 Å), whose exchange takes −0.03 eV. Since that is below zero, the crystal is lower with some atoms exchanged than in this order.", "The mean distance to the atoms that were nearest to each site goes from 2.53 to 2.53 Å with W on Mo's site (6 Se) and from 2.53 to 2.53 Å with Mo on W's site (6 Se).", "The crystal's gap in r²SCAN+rVV10 is 1.03 eV, and the swap leaves no level deep in it, and no free electrons or holes.", "A learned potential (PET-OMat) gave DFT its first guesses, and found no other low minimum by pushing the atoms around this pair, leaving aside any in which it goes back. Also relaxed: Mo–W (7.59 Å), at the same energy.", "The remaining notes are on the crystal's structure and ground state.", "The crystal's relaxation began in space group Amm2 with 6 atoms in the primitive cell, and ended within 0.03 Å of the higher symmetry of space group P-6m2.", "At its size, the gap in r²SCAN+rVV10 is typically 20 to 40% too narrow, by our tests, and can be under half the real one."]}, "run_times": {"this_property": ["The learned potential PET-OMat, relaxations of a supercell with an antisite pair (72 atoms, 2 defect positions): 23 s on 16 vCPUs (Intel Xeon).", "r²SCAN+rVV10 relaxation in a fixed cell, 3 runs (72 atoms, 6 k-points): from 58 s to 77 s (both of those: 5 steps) on 16 vCPUs (AMD EPYC), summing to 3.4 min.", "r²SCAN+rVV10 single point, 6 runs (72 atoms): from 66 s to 99 s (both of those: 16 k-points) on 16 vCPUs (AMD EPYC), summing to 8.7 min.", "r²SCAN+rVV10 single point, 2 runs (6 atoms): 13 s (72 k-points) and 19 s (192 k-points) on 4 vCPUs (AMD EPYC).", "Together these used 3.4 vCPU-hours.", "Its runs, timed or not, include those on the perfect crystal."]}}